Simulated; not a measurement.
{"formula": "Y3Zn3Ga2", "space_group": "Cmcm", "property": "relaxed structure and formation energy", "method": {"name": "r²SCAN", "program": "dft", "known_error": "On alloys and other crystals with few anions or none in our tests, it missed measured formation enthalpies by 0.05 eV per atom and volumes by 1.5% on average. Its competing phases and elements may have used any of our builds. Put on one zero, their energies agreed within 0.13 meV per atom in nine of ten, but about one magnetic run in fifty ended in another state."}, "notes": ["A learned potential took the relaxation's first steps, and DFT finished it. No distortion of lower symmetry was looked for, except any that an order of spins or orbitals brings, so the crystal may be unstable against one.", "The hull is built from a list of measured and predicted phases of these elements, in the same method. Most of those were relaxed by a learned potential and then loosely by DFT, which in a few left the potential's cell as it was.", "In our tests the cohesive energies of 22 transition metals missed by 0.4 eV per atom on average, and a compound carries its elements' errors in proportion.", "The states at the Fermi level are averaged over about 0.1 eV.", "A label such as Y1 counts that element's sites, in the structure's order.", "The formation energy is relative to hcp Y (ferromagnetic in r²SCAN, unlike the real metal; the moments lower that metal by about 40 meV per Y atom), hcp Zn and α-Ga.", "Our list of phases has no other structure of this formula, so none was compared."], "values": {"formation_energy_eV_per_atom": -0.571, "energy_above_hull_meV_per_atom": 44, "cohesive_energy_eV_per_atom": 3.38, "band_gap_eV": 0.0, "states_at_fermi_level_per_eV_per_atom": 0.41, "unenhanced_sommerfeld_coefficient_mJ_per_K2_per_mol_of_atoms": 0.96, "density_g_per_cm3": 6.03, "volume_Å3_per_atom": 20.73, "magnetic_order": "none", "dimensions_of_bonding": 3, "is_polar": false, "nearest_neighbours_Å": {"Zn–Ga": 2.55, "Y–Zn": 3.02}, "neighbours": {"Y1": "5 Zn (1 at 3.02, 2 at 3.11 and 2 at 3.13 Å), 4 Ga at 3.14 Å and 6 Y (2 at 3.58 and 4 at 3.79 Å)", "Y2": "7 Zn at 3.02 to 3.26 Å, 4 Ga (2 at 3.06, 1 at 3.09 and 1 at 3.27 Å) and 4 Y (1 at 3.58, 1 at 3.70 and 2 at 3.79 Å)", "Zn1": "2 Ga at 2.59 Å (111° apart) and 7 Y (1 at 3.02, 4 at 3.08 and 2 at 3.11 Å)", "Zn2": "3 Ga (2 at 2.55 and 1 at 2.79 Å), 1 Zn at 2.63 Å and 6 Y at 3.02 to 3.26 Å", "Ga": "4 Zn (2 at 2.55, 1 at 2.59 and 1 at 2.79 Å) and 6 Y at 3.06 to 3.27 Å"}, "shortest_distances_of_other_pairs_Å": {"Ga–Ga": 3.84}, "lowest_mixture_of_other_formulas": [{"formula": "YZn2", "space_group": "Imma", "share_of_atoms": 0.375, "formation_energy_eV_per_atom": -0.453, "structure_is_by_analogy": true}, {"formula": "YZnGa", "space_group": "P6_3mc", "share_of_atoms": 0.375, "formation_energy_eV_per_atom": -0.677, "structure_is_by_analogy": true}, {"formula": "YGa", "space_group": "Cmcm", "share_of_atoms": 0.25, "formation_energy_eV_per_atom": -0.764, "structure_is_from": "the Materials Project"}], "energy_above_that_mixture_meV_per_atom": 44}, "structure": {"cell": {"a": 4.345, "b": 10.495, "c": 14.546}, "sites": [["Y", "4c", 0, 0.1276, 0.25], ["Y", "8f", 0, 0.4064, 0.1079], ["Zn", "4c", 0, 0.8402, 0.25], ["Zn", "8f", 0, 0.1153, 0.0353], ["Ga", "8f", 0, 0.2991, 0.603]], "relaxed_in": "r²SCAN", "before_relaxation": {"source": "a calculated one from the Alexandria database", "space_group": "Cmcm", "cell": {"a": 4.375, "b": 10.56, "c": 14.637}, "sites": [["Y", "4c", 0, 0.129, 0.25], ["Y", "8f", 0, 0.4075, 0.1083], ["Zn", "4c", 0, 0.8428, 0.25], ["Zn", "8f", 0, 0.1144, 0.0357], ["Ga", "8f", 0, 0.2983, 0.6032]]}}, "notes_on_the_results": {"notes": ["No lower state came from starting with parallel or opposed spins."]}, "run_times": {"relaxation_and_ground_state": ["The learned potential PET-MAD, first guess at the structure, which DFT may not use (16 atoms): 12 s on 4 vCPUs (AMD EPYC).", "r²SCAN single point, 3 runs (16 atoms): from 14 s (128 k-points, light settings) to 55 s (40 k-points, spin-polarised) on 4 vCPUs (AMD EPYC), summing to 86 s.", "r²SCAN single point, 9 runs: from 14 s (16 atoms, 120 k-points, spin-polarised, light settings) to 32 s (32 atoms, 60 k-points, spin-polarised, light settings) on 16 vCPUs, summing to 3.0 min.", "r²SCAN relaxation (16 atoms, 120 k-points, 5 steps): 14 s on 16 vCPUs (AMD EPYC).", "r²SCAN single point with band energies (16 atoms, 180 k-points, bands at 147 k-points): 20 s on 16 vCPUs (AMD EPYC).", "Together these used 64 vCPU-minutes."]}}